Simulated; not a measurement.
{"formula": "Pd8PtIn2", "space_group": "C2/m", "property": "relaxed structure and formation energy", "method": {"name": "r²SCAN", "program": "dft", "known_error": "On alloys and other crystals with few anions or none in our tests, it missed measured formation enthalpies by 0.05 eV per atom and volumes by 1.5% on average. Its competing phases and elements may have used any of our builds. Put on one zero, their energies agreed within 0.13 meV per atom in nine of ten, but about one magnetic run in fifty ended in another state."}, "notes": ["A learned potential took the relaxation's first steps, and DFT finished it. No distortion of lower symmetry was looked for, except any that an order of spins or orbitals brings, so the crystal may be unstable against one.", "The values with spin–orbit coupling rest on a further run, with no atom moved. All the others leave it out.", "The hull is built from a list of measured and predicted phases of these elements, in the same method. Most of those were relaxed by a learned potential and then loosely by DFT, which in a few left the potential's cell as it was.", "In our tests the cohesive energies of 22 transition metals missed by 0.4 eV per atom on average, and a compound carries its elements' errors in proportion.", "The states at the Fermi level are averaged over about 0.1 eV.", "A label such as Pd1 counts that element's sites, in the structure's order.", "The formation energy is relative to fcc Pd (ferromagnetic in r²SCAN, unlike the real metal; the moments lower that metal by about 10 meV per Pd atom), fcc Pt and tetragonal In.", "Our list of phases has no other structure of this formula, so none was compared."], "structure": {"cell": {"a": 14.145, "b": 4.053, "c": 6.34, "beta": 107.4}, "sites": [["Pd", "4i", 0.0937, 0, 0.4514], ["Pd", "4i", 0.1752, 0, 0.9103], ["Pd", "4i", 0.3582, 0, 0.8097], ["Pd", "4i", 0.4603, 0, 0.2695], ["Pt", "2a", 0, 0, 0], ["In", "4i", 0.2803, 0, 0.343]], "relaxed_in": "r²SCAN", "before_relaxation": {"source": "a calculated one from the Alexandria database", "space_group": "C2/m", "cell": {"a": 14.282, "b": 4.097, "c": 6.396, "beta": 107.38}, "sites": [["Pd", "4i", 0.0936, 0, 0.4506], ["Pd", "4i", 0.1752, 0, 0.9096], ["Pd", "4i", 0.3585, 0, 0.8107], ["Pd", "4i", 0.4605, 0, 0.2694], ["Pt", "2a", 0, 0, 0], ["In", "4i", 0.2801, 0, 0.3429]]}}, "values": {"formation_energy_eV_per_atom": -0.329, "energy_above_hull_meV_per_atom": 50, "cohesive_energy_eV_per_atom": 4.26, "band_gap_eV": 0.0, "states_at_fermi_level_per_eV_per_atom": 0.61, "unenhanced_sommerfeld_coefficient_mJ_per_K2_per_mol_of_atoms": 1.44, "density_g_per_cm3": 12.22, "volume_Å3_per_atom": 15.76, "magnetic_order": "none", "formation_energy_with_spin_orbit_eV_per_atom": -0.328, "band_gap_with_spin_orbit_eV": 0.0, "states_at_fermi_level_with_spin_orbit_per_eV_per_atom": 0.63, "dimensions_of_bonding": 3, "is_polar": false, "nearest_neighbours_Å": {"Pd–In": 2.7, "Pd–Pt": 2.7, "Pd–Pd": 2.76}, "neighbours": {"Pd1": "3 In (2 at 2.76 and 1 at 2.92 Å), 1 Pt at 2.77 Å and 8 Pd at 2.77 to 2.94 Å [cuboctahedron]", "Pd2": "3 In (1 at 2.70 and 2 at 2.77 Å), 1 Pt at 2.70 Å and 8 Pd at 2.79 to 2.90 Å [cuboctahedron]", "Pd3": "7 Pd (1 at 2.76, 4 at 2.83 and 2 at 2.84 Å), 3 In (2 at 2.78 and 1 at 2.83 Å) and 2 Pt at 2.85 Å [cuboctahedron]", "Pd4": "1 In at 2.72 Å, 9 Pd at 2.76 to 2.94 Å and 2 Pt at 2.81 Å [cuboctahedron]", "Pt": "12 Pd at 2.70 to 2.85 Å [cuboctahedron]", "In": "10 Pd at 2.70 to 2.92 Å and 2 In at 3.13 Å [cuboctahedron]"}, "shortest_distances_of_other_pairs_Å": {"Pt–In": 3.91}, "lowest_mixture_of_other_formulas": [{"formula": "Pd4In", "space_group": "I4/m", "share_of_atoms": 0.818, "formation_energy_eV_per_atom": -0.414, "structure_is_from": "our own calculations"}, {"formula": "Pd2Pt3In", "space_group": "Fddd", "share_of_atoms": 0.109, "formation_energy_eV_per_atom": -0.342, "structure_is_by_analogy": true}, {"formula": "PdPt", "space_group": "R-3m", "share_of_atoms": 0.073, "formation_energy_eV_per_atom": -0.04, "structure_is_from": "the Materials Project"}], "energy_above_that_mixture_meV_per_atom": 50}, "notes_on_the_results": {"notes": ["No lower state came from starting with parallel or opposed spins."]}, "run_times": {"relaxation_and_ground_state": ["The learned potential PET-MAD, first guess at the structure, which DFT may not use (11 atoms): 27 s on 4 vCPUs (Intel Xeon).", "r²SCAN single point, 5 runs (11 atoms): from 16 s (240 k-points, light settings) to 30 s (200 k-points, light settings) on 4 vCPUs (Intel Xeon), summing to 1.9 min.", "r²SCAN single point, 8 runs: from 9 s (11 atoms, 200 k-points, spin-polarised, light settings) to 72 s (22 atoms, 120 k-points, spin-polarised, light settings) on 16 vCPUs, summing to 3.5 min.", "r²SCAN relaxation, 2 runs (11 atoms): 16 s (243 k-points, 5 steps) and 16 s (560 k-points, 4 steps) on 16 vCPUs.", "r²SCAN single point with band energies (11 atoms, 270 k-points, bands at 348 k-points): 21 s on 16 vCPUs (Intel Xeon).", "r²SCAN single point with density of states (11 atoms, 135 k-points, 1,080-point k-mesh for the density of states): 13 s on 16 vCPUs (Intel Xeon).", "r²SCAN+SOC single point with density of states (11 atoms, 135 k-points, 1,080-point k-mesh for the density of states): 56 s on 16 vCPUs (AMD EPYC).", "Together these used 97 vCPU-minutes."]}}